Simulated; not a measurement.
{"formula": "BaTiO3", "space_group": "P4mm", "property": "the elastic constants, and the bulk, shear and Young's moduli", "method": {"name": "small strains, starting from the crystal as relaxed in PBE+D3", "program": "our DFT code", "run_in": "PBE+D3", "as_run": ["Our DFT code strained the relaxed crystal, in PBE+D3."], "in_general": "The cell is strained slightly along each independent direction, its atoms are relaxed, and the elastic constants are read from the stresses, in the ground state's own method and magnetic order. The moduli are Hill's means for a dense polycrystal at 0 K. They say how a perfect crystal gives at first, and nothing of when it yields or breaks. Our DFT code, VASP or ABINIT gives the forces and stresses, and our own scripts fit the constants to them. Outside our DFT code they also relax the atoms, and they correct VASP's stress for its cutoff."}, "notes": ["Our DFT code strained the relaxed crystal, in PBE+D3."], "caution": "Some of these results are doubtful; see the notes after them.", "values": {"bulk_modulus_in_GPa": null, "shear_modulus_in_GPa": null, "Young's_modulus_in_GPa": null}, "structure": {"cell": {"a": 3.973, "c": 4.094}, "sites": [["Ba", "1a", 0, 0, 0], ["Ti", "1b", 0.5, 0.5, 0.4831], ["O", "1b", 0.5, 0.5, 0.0353], ["O", "2c", 0.5, 0, 0.522]], "relaxed_in": "PBE+D3", "starting_structure": "a measured one from the Crystallography Open Database"}, "notes_on_the_results": {"notes": ["Stiffness: no reliable result. Two cells with opposite strains lie on average 0.61 meV per atom lower than they would if their stress were linear in the strain, so the stresses give no reliable elastic constants. That happens where the atoms are about to shift off their places, and any strain of that kind tips them.", "A linear fit to the stresses all the same gives, in GPa, C₁₁ = 281, C₁₂ = 104, C₁₃ = 84.1, C₃₃ = 123, C₄₄ = 79.9, C₆₆ = 121 (atoms relaxed under strains of about 1%, x along a and y in the plane of a and b). Hill's mean of those gives a bulk modulus of 125 GPa and a shear modulus of 77.9 GPa. These numbers may be far off, and don't count as results."]}, "run_times": {"this_calculation": ["Our DFT code, PBE+D3 relaxation in a fixed cell for the elastic constants, 5 runs (5 atoms, 250 k-points): from 3 s (1 step) to 31 s (8 steps) on 4 vCPUs, summing to 73 s."]}}